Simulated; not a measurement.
{"material": "Zr₃Ir on Ge(001)", "family": "metallic compounds on silicon and germanium", "design": {"semiconductor": "Ge", "face": "(001)", "contact": "Zr3Ir"}, "name": "Zr₃Ir on Ge(001)", "semiconductor": "Ge", "semiconductor_face": "(001)", "contact": "Zr3Ir", "contact_structure": "relaxed from COD 2020030", "contact_space_group": "I-42m", "spin": "none, so any magnetic order is left out", "terminating_element": null, "segregated_element": null, "method": "Periodic cells of alternating semiconductor and contact, each with two interfaces and its own orientation of the contact, which takes the strain. The learned potential PET-MAD chose each cell's endings and arrangement. Our DFT code then relaxed all but the semiconductor's middle in r²SCAN (PAW, 480 eV). A barrier joins r²SCAN's Fermi level to the bulk's HSE06 band edges through the electrostatic potential in that middle, with spin–orbit coupling in the valence edge. It and the interface energy are means of the cell's two interfaces. The interface energy is against the bulk semiconductor and the strained contact, whose strain energy is the learned potential's, at the chemical potentials given, which are in the middle of any range that is left free, and against the pure element for any added atoms. That with no reservoir has each cell at the potentials that favour it least, of those that the two crystals allow. A relaxation has settled once its forces are under 0.12 eV/Å and the next step promises under 0.03 eV, or once they are under 0.35 eV/Å and two steps have gained under 0.03 eV.", "check_against_measurements": {"summary": "This method failed its comparison with measurements on such contacts. Against published barriers of 12 compound contacts on Si and Ge, half of them sputtered nitrides and most with one reading, it was 0.30 eV off (root mean square). The difference between two contacts was 0.36 eV off, which is worse than the 0.26 eV of predicting none, and had the right sign in only 7 of 18 pairs that differ by 0.2 eV or more. Three of the nitrides, including the worst miss, had an amorphous layer at the interface, which the calculation lacks, but it fails without them too. SiGe and interface energies are unchecked. So these values are this method's, and aren't known to be a real contact's.", "properties": {}}, "known_limit": "In the comparison with measurements, six of the seven contacts on Ge whose electron barriers were calculated under 0.35 eV measure 0.49 to 0.60 eV. So a low calculated electron barrier on Ge, or a high one for holes, is probably not a real contact's.", "notes": ["every interface is clean and at 0 K; the search lets the outer 3 to 4 Å of each crystal mix, which for a reactive metal can take up most or all of the contact, as that may be only 11 Å thick", "the search is short and can miss the lowest arrangement, and the barriers have no image lowering or band bending", "the k-mesh is shifted to leave out the zone's centre, so states at a band's very edge aren't sampled; a negative barrier means that the Fermi level lies in the band, and its size is rough", "VASP supplied the band edges' small steps from the k-mesh to the true extrema, and the spin–orbit shift"], "caution": "Some of these results are doubtful; see the notes after them.", "electron_barrier_eV": 0.33, "hole_barrier_eV": 0.32, "hse06_band_gap_eV": 0.65, "interface_energy_J_per_m2": -0.38, "interface_energy_with_no_reservoir_J_per_m2": -0.21, "values_are": "means over the cells", "cells_without_a_result": 0, "barrier_standard_error_eV": 0.15, "barrier_standard_error_is": "from the difference between a cell's two interfaces", "chemical_potentials_against_the_elements_eV": {"Ge": 0.0, "Zr": -0.39, "Ir": -1.16}, "cells": [{"contact_face": "(101)", "contact_strains_percent": [5.4, -6.9], "area_angstrom2": 64.4, "formula": "Ge62Ir13Zr40", "electron_barrier_eV": 0.32, "hole_barrier_eV": 0.33, "interface_energy_J_per_m2": -0.54, "rough_electron_barriers_at_the_semiconductors_upper_and_lower_faces_from_the_field_in_its_middle_eV": [0.06, 0.58], "depth_of_the_deepest_atom_whose_bonding_differs_from_the_bulks_angstrom": 5.7, "k_mesh": [4, 4, 1], "largest_force_eV_per_angstrom": 0.106, "relaxation_settled": true, "thickest_mixed_layer_angstrom": 3.5, "contact_atoms": 53, "contact_atoms_over_3.6_angstrom_from_the_semiconductors": 26, "structure_from_the_learned_potential": {"lattice_angstrom": [[8.027, 0.0, 0.0], [0.0, 8.027, 0.0], [3.407, -3.187, 38.191]], "species": ["Ir", "Ir", "Zr", "Zr", "Zr", "Zr", "Ir", "Ge", "Ge", "Zr", "Zr", "Ge", "Ge", "Zr", "Zr", "Ge", "Zr", "Ir", "Ge", "Ge", "Ge", "Ge", "Ge", "Ge", "Ge", "Ge", "Ge", "Ge", "Ge", "Ge", "Ge", "Ge", "Ge", "Ge", "Ge", "Ge", "Ge", "Ge", "Ge", "Ge", "Ge", "Ge", "Ge", "Ge", "Ge", "Ge", "Ge", "Ge", "Ge", "Ge", "Ge", "Ge", "Ge", "Ge", "Ge", "Ge", "Ge", "Ge", "Ge", "Ge", "Ge", "Ge", "Ge", "Ge", "Ge", "Ge", "Ge", "Ge", "Zr", "Ge", "Ge", "Ge", "Ge", "Zr", "Zr", "Ge", "Ge", "Zr", "Zr", "Ge", "Zr", "Ir", "Zr", "Zr", "Zr", "Ir", "Ir", "Zr", "Zr", "Ir", "Zr", "Zr", "Zr", "Zr", "Zr", "Zr", "Ir", "Zr", "Zr", "Zr", "Ir", "Ir", "Zr", "Zr", "Zr", "Ir", "Zr", "Zr", "Zr", "Zr", "Zr", "Zr", "Ir", "Zr", "Zr"], "cartesian_positions_angstrom": [[1.404, 2.546, -14.972], [6.265, 5.797, -14.966], [0.499, 0.05, -14.95], [3.798, 3.642, -14.431], [5.147, 0.335, -14.114], [6.93, 3.111, -13.907], [2.248, 6.593, -13.346], [4.713, 5.845, -13.032], [1.403, 4.167, -12.812], [1.802, 1.268, -12.468], [7.561, 6.3, -12.356], [4.548, 2.164, -12.31], [7.049, 0.983, -11.954], [4.423, 7.673, -10.983], [3.749, 4.374, -10.944], [1.799, 6.469, -10.614], [7.982, 3.452, -10.486], [5.657, 2.174, -10.123], [2.474, 1.96, -9.886], [6.16, 5.906, -9.928], [2.078, 4.16, -8.616], [6.017, 0.216, -8.626], [2.059, 7.987, -8.558], [5.898, 3.939, -8.461], [8.023, 0.037, -7.192], [8.033, 4.024, -7.162], [4.062, 7.972, -7.112], [3.947, 4.034, -6.988], [4.015, 6.045, -5.63], [3.996, 1.956, -5.676], [0.001, 6.056, -5.735], [0.021, 2.012, -5.708], [6.02, 2.007, -4.257], [6.02, 6.02, -4.257], [2.007, 2.007, -4.257], [2.007, 6.02, -4.257], [6.02, 4.013, -2.838], [6.02, 8.027, -2.838], [2.007, 4.013, -2.838], [2.007, 8.027, -2.838], [0.0, 0.0, -1.419], [0.0, 4.013, -1.419], [4.013, 0.0, -1.419], [4.013, 4.013, -1.419], [0.0, 2.007, 0.0], [0.0, 6.02, 0.0], [4.013, 2.007, 0.0], [4.013, 6.02, 0.0], [2.007, 6.02, 1.419], [2.007, 2.007, 1.419], [6.02, 6.02, 1.419], [6.02, 2.007, 1.419], [2.007, 8.027, 2.838], [2.007, 4.013, 2.838], [6.02, 8.027, 2.838], [6.02, 4.013, 2.838], [4.013, 4.013, 4.257], [4.013, 0.0, 4.257], [8.027, 4.013, 4.257], [8.027, 0.0, 4.257], [4.046, 6.018, 5.705], [4.056, 2.01, 5.694], [8.051, 6.048, 5.684], [8.086, 1.981, 5.696], [2.075, 6.124, 7.16], [2.132, 1.861, 7.206], [6.053, 2.066, 7.16], [6.046, 5.986, 7.19], [0.259, 8.042, 7.888], [1.227, 3.984, 8.017], [6.815, 4.01, 8.533], [5.566, 0.042, 8.537], [3.258, 8.075, 9.272], [1.965, 5.736, 10.016], [2.076, 2.412, 10.142], [4.173, 4.146, 10.212], [0.466, 0.073, 10.553], [6.164, 6.064, 10.466], [6.024, 2.087, 10.591], [7.969, 4.019, 11.226], [3.3, 8.086, 12.133], [3.879, 2.562, 12.326], [0.573, 6.439, 12.764], [0.401, 1.552, 12.878], [3.701, 5.136, 12.892], [5.82, 6.899, 13.043], [1.376, 3.923, 13.335], [6.646, 4.373, 13.869], [5.659, 1.406, 13.981], [1.935, 7.795, 14.63], [2.942, 2.254, 14.932], [4.455, 6.925, 15.392], [7.483, 7.452, 15.756], [1.729, 5.213, 15.717], [8.04, 2.423, 15.944], [4.779, 4.132, 16.6], [7.279, 4.955, 16.755], [5.287, 1.391, 17.319], [2.401, 0.155, 17.491], [2.083, 3.164, 18.111], [3.079, 5.63, 18.282], [7.845, 0.862, 18.239], [5.54, 6.64, 18.431], [0.523, 6.335, 19.016], [7.243, 3.455, 19.088], [3.722, 1.438, 19.66], [4.57, 3.949, 20.117], [6.245, 0.764, 20.561], [1.237, 1.256, 20.847], [3.476, 7.007, 20.826], [1.69, 4.298, 21.09], [6.515, 5.989, 21.509], [0.986, 6.846, 21.974], [6.907, 3.199, 22.371], [4.126, 1.94, 22.669]]}, "structure_relaxed_in_r2scan": {"lattice_angstrom": [[8.027, 0.0, 0.0], [0.0, 8.027, 0.0], [3.488, -3.181, 38.199]], "species": ["Ir", "Ir", "Zr", "Zr", "Zr", "Zr", "Ir", "Ge", "Ge", "Zr", "Zr", "Ge", "Ge", "Zr", "Zr", "Ge", "Zr", "Ir", "Ge", "Ge", "Ge", "Ge", "Ge", "Ge", "Ge", "Ge", "Ge", "Ge", "Ge", "Ge", "Ge", "Ge", "Ge", "Ge", "Ge", "Ge", "Ge", "Ge", "Ge", "Ge", "Ge", "Ge", "Ge", "Ge", "Ge", "Ge", "Ge", "Ge", "Ge", "Ge", "Ge", "Ge", "Ge", "Ge", "Ge", "Ge", "Ge", "Ge", "Ge", "Ge", "Ge", "Ge", "Ge", "Ge", "Ge", "Ge", "Ge", "Ge", "Zr", "Ge", "Ge", "Ge", "Ge", "Zr", "Zr", "Ge", "Ge", "Zr", "Zr", "Ge", "Zr", "Ir", "Zr", "Zr", "Zr", "Ir", "Ir", "Zr", "Zr", "Ir", "Zr", "Zr", "Zr", "Zr", "Zr", "Zr", "Ir", "Zr", "Zr", "Zr", "Ir", "Ir", "Zr", "Zr", "Zr", "Ir", "Zr", "Zr", "Zr", "Zr", "Zr", "Zr", "Ir", "Zr", "Zr"], "cartesian_positions_angstrom": [[1.365, 2.569, -14.953], [6.217, 5.823, -14.973], [0.483, 0.023, -14.962], [3.755, 3.668, -14.448], [5.078, 0.383, -14.14], [6.905, 3.099, -13.965], [2.251, 6.565, -13.391], [4.682, 5.876, -13.017], [1.364, 4.189, -12.814], [1.807, 1.308, -12.478], [7.514, 6.329, -12.378], [4.545, 2.189, -12.295], [7.028, 0.993, -11.988], [4.437, 7.687, -10.927], [3.684, 4.364, -10.927], [1.76, 6.545, -10.725], [7.984, 3.482, -10.466], [5.689, 2.203, -10.14], [2.381, 1.969, -9.876], [6.152, 5.882, -9.977], [2.098, 4.146, -8.571], [6.034, 0.252, -8.646], [2.093, 7.945, -8.586], [5.896, 3.956, -8.464], [8.027, 0.001, -7.216], [8.033, 4.001, -7.154], [4.091, 7.999, -7.119], [3.971, 4.036, -6.974], [4.018, 6.062, -5.633], [3.999, 1.963, -5.664], [-0.0, 6.041, -5.733], [0.022, 1.979, -5.718], [6.02, 2.007, -4.257], [6.02, 6.02, -4.257], [2.007, 2.007, -4.257], [2.007, 6.02, -4.257], [6.02, 4.013, -2.838], [6.02, 8.027, -2.838], [2.007, 4.013, -2.838], [2.007, 8.027, -2.838], [0.0, 0.0, -1.419], [0.0, 4.013, -1.419], [4.013, 0.0, -1.419], [4.013, 4.013, -1.419], [0.0, 2.007, 0.0], [0.0, 6.02, 0.0], [4.013, 2.007, 0.0], [4.013, 6.02, 0.0], [2.007, 6.02, 1.419], [2.007, 2.007, 1.419], [6.02, 6.02, 1.419], [6.02, 2.007, 1.419], [2.007, 8.027, 2.838], [2.007, 4.013, 2.838], [6.02, 8.027, 2.838], [6.02, 4.013, 2.838], [4.013, 4.013, 4.257], [4.013, 0.0, 4.257], [8.027, 4.013, 4.257], [8.027, 0.0, 4.257], [4.028, 6.021, 5.675], [4.026, 2.003, 5.684], [8.059, 6.018, 5.697], [8.116, 2.008, 5.721], [2.108, 6.135, 7.191], [2.18, 1.789, 7.293], [6.031, 2.118, 7.13], [6.006, 5.905, 7.177], [0.204, 7.993, 7.801], [1.29, 3.984, 8.01], [6.9, 4.0, 8.544], [5.64, 0.042, 8.448], [3.51, 8.077, 9.434], [1.948, 5.815, 9.971], [2.016, 2.348, 10.11], [4.105, 4.127, 10.242], [0.393, 0.068, 10.533], [6.07, 6.042, 10.47], [5.97, 2.117, 10.643], [7.943, 4.021, 11.263], [3.337, 8.095, 12.199], [3.867, 2.583, 12.379], [0.582, 6.403, 12.741], [0.394, 1.524, 12.881], [3.626, 5.138, 12.936], [5.838, 6.94, 13.056], [1.344, 3.898, 13.37], [6.526, 4.402, 13.848], [5.673, 1.428, 14.003], [1.929, 7.789, 14.609], [2.92, 2.248, 14.951], [4.449, 6.91, 15.409], [7.459, 7.464, 15.715], [1.695, 5.236, 15.72], [8.031, 2.454, 15.912], [4.76, 4.125, 16.613], [7.25, 4.999, 16.716], [5.31, 1.353, 17.332], [2.396, 0.2, 17.49], [2.101, 3.188, 18.112], [3.048, 5.672, 18.277], [7.876, 0.874, 18.235], [5.541, 6.622, 18.449], [0.486, 6.353, 19.043], [7.279, 3.453, 19.045], [3.76, 1.455, 19.697], [4.588, 3.973, 20.116], [6.3, 0.763, 20.579], [1.275, 1.299, 20.831], [3.488, 7.019, 20.85], [1.689, 4.311, 21.086], [6.495, 5.992, 21.556], [0.994, 6.893, 21.931], [6.952, 3.21, 22.368], [4.14, 1.961, 22.634]]}}, {"contact_face": "(100)", "contact_strains_percent": [5.4, -0.9], "area_angstrom2": 64.4, "formula": "Ge58Ir9Zr33", "electron_barrier_eV": 0.34, "hole_barrier_eV": 0.31, "interface_energy_J_per_m2": -0.23, "rough_electron_barriers_at_the_semiconductors_upper_and_lower_faces_from_the_field_in_its_middle_eV": [0.21, 0.47], "depth_of_the_deepest_atom_whose_bonding_differs_from_the_bulks_angstrom": 4.2, "k_mesh": [6, 2, 1], "largest_force_eV_per_angstrom": 0.064, "relaxation_settled": true, "thickest_mixed_layer_angstrom": 3.6, "contact_atoms": 42, "contact_atoms_over_3.6_angstrom_from_the_semiconductors": 21, "structure_from_the_learned_potential": {"lattice_angstrom": [[4.013, 4.013, 0.0], [-8.027, 8.027, 0.0], [-4.485, 1.657, 33.82]], "species": ["Zr", "Zr", "Zr", "Ge", "Ir", "Zr", "Zr", "Zr", "Zr", "Ge", "Ge", "Zr", "Ge", "Ge", "Ge", "Zr", "Ge", "Ge", "Ge", "Ge", "Ge", "Ge", "Ge", "Ge", "Ge", "Ge", "Ge", "Ge", "Ge", "Ge", "Ge", "Ge", "Ge", "Ge", "Ge", "Ge", "Ge", "Ge", "Ge", "Ge", "Ge", "Ge", "Ge", "Ge", "Ge", "Ge", "Ge", "Ge", "Ge", "Ge", "Ge", "Ge", "Ge", "Ge", "Ge", "Ge", "Ge", "Ge", "Ge", "Ge", "Ge", "Ge", "Ge", "Ge", "Ge", "Ge", "Zr", "Ge", "Ge", "Zr", "Zr", "Zr", "Ir", "Ir", "Zr", "Zr", "Zr", "Zr", "Zr", "Zr", "Ir", "Ir", "Zr", "Zr", "Zr", "Zr", "Zr", "Zr", "Ir", "Ir", "Zr", "Zr", "Zr", "Zr", "Zr", "Zr", "Ir", "Ir", "Zr", "Zr"], "cartesian_positions_angstrom": [[0.703, 4.301, -13.332], [-1.786, 8.801, -13.1], [-5.273, 7.98, -13.011], [-1.086, 6.113, -12.204], [2.193, 2.687, -11.893], [-0.211, 1.281, -11.857], [-2.626, 3.57, -11.864], [-3.168, 10.21, -10.709], [-3.511, 6.569, -10.778], [-1.092, 8.285, -10.548], [-5.554, 8.552, -10.435], [0.171, 4.534, -10.151], [2.784, 3.725, -9.621], [-1.663, 2.261, -9.619], [-2.324, 4.842, -8.75], [0.903, 1.888, -8.618], [-5.987, 7.204, -8.346], [-2.086, 7.502, -8.412], [-0.124, 4.253, -7.369], [-4.24, 11.845, -7.209], [-4.019, 4.01, -7.123], [-4.06, 7.929, -7.026], [-0.017, 2.086, -5.817], [0.039, 6.03, -5.695], [-4.022, 5.953, -5.619], [-4.03, 9.972, -5.655], [-2.007, 10.033, -4.257], [2.007, 2.007, -4.257], [2.007, 6.02, -4.257], [-2.007, 6.02, -4.257], [-6.02, 8.027, -2.838], [2.007, 4.013, -2.838], [-2.007, 4.013, -2.838], [-2.007, 8.027, -2.838], [0.0, 8.027, -1.419], [-4.013, 8.027, -1.419], [4.013, 4.013, -1.419], [0.0, 4.013, -1.419], [-4.013, 6.02, 0.0], [-4.013, 10.033, 0.0], [0.0, 2.007, 0.0], [0.0, 6.02, 0.0], [2.007, 6.02, 1.419], [-2.007, 6.02, 1.419], [-2.007, 10.033, 1.419], [2.007, 2.007, 1.419], [-2.007, 4.013, 2.838], [-2.007, 8.027, 2.838], [-6.02, 8.027, 2.838], [2.007, 4.013, 2.838], [4.013, 4.013, 4.257], [0.0, 4.013, 4.257], [0.0, 8.027, 4.257], [-4.013, 8.027, 4.257], [-0.005, 2.006, 5.665], [-0.048, 6.029, 5.701], [-4.016, 6.019, 5.687], [-3.973, 10.023, 5.703], [-6.015, 9.925, 7.062], [-2.024, 2.106, 7.063], [-2.041, 6.153, 7.172], [-1.98, 9.89, 7.172], [2.004, 4.01, 8.269], [-5.86, 7.926, 8.59], [-2.18, 4.106, 8.597], [-2.015, 8.02, 8.883], [-4.022, 6.016, 9.581], [-0.066, 4.34, 9.842], [-3.955, 11.703, 9.837], [1.723, 2.108, 10.324], [-1.735, 1.894, 10.329], [-0.77, 6.894, 11.251], [-2.445, 4.462, 11.264], [-5.592, 7.57, 11.262], [-3.242, 9.155, 11.259], [0.395, 3.803, 12.452], [3.615, 4.211, 12.449], [-4.018, 6.02, 12.726], [-5.448, 9.327, 13.451], [-2.59, 2.708, 13.467], [-2.017, 8.025, 13.476], [-0.006, 1.997, 14.464], [-2.687, 10.582, 14.399], [-1.343, 5.479, 14.362], [2.031, 3.991, 15.138], [-3.838, 7.765, 15.619], [-4.214, 4.301, 15.608], [-6.857, 8.876, 16.596], [-4.304, 10.318, 16.609], [0.262, 5.761, 16.571], [-1.169, 3.197, 16.578], [-2.28, 6.196, 17.603], [-5.742, 5.853, 17.65], [1.957, 4.045, 18.051], [0.592, 7.337, 18.786], [-4.568, 8.678, 18.812], [-0.042, 2.04, 18.707], [-1.971, 8.004, 19.716], [-0.67, 4.612, 19.811], [-7.456, 7.464, 19.65]]}, "structure_relaxed_in_r2scan": {"lattice_angstrom": [[4.013, 4.013, 0.0], [-8.027, 8.027, 0.0], [-4.468, 1.627, 33.725]], "species": ["Zr", "Zr", "Zr", "Ge", "Ir", "Zr", "Zr", "Zr", "Zr", "Ge", "Ge", "Zr", "Ge", "Ge", "Ge", "Zr", "Ge", "Ge", "Ge", "Ge", "Ge", "Ge", "Ge", "Ge", "Ge", "Ge", "Ge", "Ge", "Ge", "Ge", "Ge", "Ge", "Ge", "Ge", "Ge", "Ge", "Ge", "Ge", "Ge", "Ge", "Ge", "Ge", "Ge", "Ge", "Ge", "Ge", "Ge", "Ge", "Ge", "Ge", "Ge", "Ge", "Ge", "Ge", "Ge", "Ge", "Ge", "Ge", "Ge", "Ge", "Ge", "Ge", "Ge", "Ge", "Ge", "Ge", "Zr", "Ge", "Ge", "Zr", "Zr", "Zr", "Ir", "Ir", "Zr", "Zr", "Zr", "Zr", "Zr", "Zr", "Ir", "Ir", "Zr", "Zr", "Zr", "Zr", "Zr", "Zr", "Ir", "Ir", "Zr", "Zr", "Zr", "Zr", "Zr", "Zr", "Ir", "Ir", "Zr", "Zr"], "cartesian_positions_angstrom": [[0.697, 4.347, -13.289], [-1.84, 8.846, -13.046], [-5.304, 8.019, -12.995], [-1.05, 6.199, -12.153], [2.211, 2.729, -11.888], [-0.199, 1.355, -11.863], [-2.607, 3.627, -11.806], [-3.232, 10.219, -10.711], [-3.567, 6.567, -10.788], [-1.146, 8.312, -10.493], [-5.601, 8.564, -10.408], [0.16, 4.573, -10.128], [2.774, 3.788, -9.575], [-1.632, 2.272, -9.592], [-2.355, 4.853, -8.745], [0.931, 1.94, -8.594], [-6.055, 7.209, -8.334], [-2.04, 7.422, -8.36], [-0.131, 4.215, -7.338], [-4.236, 11.898, -7.169], [-4.01, 4.029, -7.085], [-4.079, 7.949, -7.077], [-0.016, 2.093, -5.784], [0.036, 6.02, -5.692], [-4.023, 5.994, -5.623], [-4.027, 9.974, -5.665], [-2.007, 10.033, -4.257], [2.007, 2.007, -4.257], [2.007, 6.02, -4.257], [-2.007, 6.02, -4.257], [-6.02, 8.027, -2.838], [2.007, 4.013, -2.838], [-2.007, 4.013, -2.838], [-2.007, 8.027, -2.838], [0.0, 8.027, -1.419], [-4.013, 8.027, -1.419], [4.013, 4.013, -1.419], [0.0, 4.013, -1.419], [-4.013, 6.02, 0.0], [-4.013, 10.033, 0.0], [0.0, 2.007, 0.0], [0.0, 6.02, 0.0], [2.007, 6.02, 1.419], [-2.007, 6.02, 1.419], [-2.007, 10.033, 1.419], [2.007, 2.007, 1.419], [-2.007, 4.013, 2.838], [-2.007, 8.027, 2.838], [-6.02, 8.027, 2.838], [2.007, 4.013, 2.838], [4.013, 4.013, 4.257], [0.0, 4.013, 4.257], [0.0, 8.027, 4.257], [-4.013, 8.027, 4.257], [-0.004, 2.006, 5.659], [-0.036, 6.027, 5.679], [-4.019, 6.019, 5.702], [-3.986, 10.026, 5.68], [-6.009, 9.908, 7.053], [-2.028, 2.126, 7.052], [-2.013, 6.166, 7.159], [-2.012, 9.881, 7.163], [1.998, 4.009, 8.237], [-5.884, 7.911, 8.596], [-2.156, 4.123, 8.59], [-2.021, 8.019, 8.865], [-4.023, 6.013, 9.609], [-0.029, 4.348, 9.815], [-4.003, 11.69, 9.815], [1.691, 2.088, 10.298], [-1.713, 1.912, 10.29], [-0.826, 6.87, 11.264], [-2.438, 4.454, 11.254], [-5.604, 7.563, 11.261], [-3.191, 9.178, 11.275], [0.384, 3.762, 12.431], [3.608, 4.239, 12.43], [-4.019, 6.014, 12.748], [-5.418, 9.343, 13.444], [-2.626, 2.675, 13.448], [-2.015, 8.013, 13.466], [-0.0, 1.981, 14.438], [-2.676, 10.611, 14.349], [-1.346, 5.42, 14.328], [2.026, 3.986, 15.08], [-3.853, 7.788, 15.61], [-4.211, 4.249, 15.609], [-6.853, 8.852, 16.571], [-4.324, 10.347, 16.577], [0.277, 5.717, 16.527], [-1.186, 3.167, 16.524], [-2.283, 6.184, 17.552], [-5.758, 5.912, 17.596], [1.931, 4.022, 18.027], [0.61, 7.371, 18.749], [-4.592, 8.698, 18.796], [-0.058, 2.029, 18.655], [-1.96, 8.046, 19.636], [-0.672, 4.659, 19.717], [-7.474, 7.486, 19.636]]}}], "notes_on_the_results": {"notes": ["at electron barriers under 0.28 eV the Fermi level is inside r²SCAN's own conduction band, whose electrons may hold the barrier up", "in all of its cells the two crystals have mixed, so the interface isn't abrupt: the barrier there is that of the mixed layer found, and not of the contact's own crystal and face, and the interface energy includes the heat of that reaction, as far as this thin cell and short search let it go", "the search could add or remove atoms at the chemical potentials given, as if from a reservoir, and the interface energy includes what that gained; had the two crystals been their only source, with pure elements left over, the same cells would give −0.21 J/m², or less if those elements reacted in turn"]}, "run_times": ["structure search with the learned potential PET-MAD, 2 runs (100 to 115 atoms): 571 to 577 s each on 16 vCPUs (AMD EPYC).", "r²SCAN relaxation in our DFT code, 2 runs (100 to 115 atoms): 133 to 166 s each on 16 vCPUs (AMD EPYC).", "r²SCAN single point in our DFT code (115 atoms): 729 s on 16 vCPUs (AMD EPYC).", "r²SCAN single point in our DFT code (100 atoms): 77 s on 16 vCPUs (AMD EPYC)."]}